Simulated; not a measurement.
{"formula": "SrHgF5", "space_group": "C2/c", "property": "band gap", "method": {"name": "HSE06, without phonons or spin–orbit coupling, but for the values that name the coupling", "program": "dft", "known_error": "We have no test on such magnets, and in our tests on 44 magnetic insulators of 3d metals HSE06 missed the measured gap by 0.7 eV on average."}, "notes": ["Whether the gap is direct is judged in the zone of the magnetic cell, which is twice as large as the crystal's primitive cell and folds its bands.", "That is with the moments along c, and is only an estimate, since a magnet's band edges may be other states in the two methods.", "The remaining notes are on the crystal's structure and ground state.", "r²SCAN can choose the wrong magnetic order, or give one to a crystal that really has none."], "caution": "The crystal's structure or ground state is in some doubt; see the notes after the results.", "values": {"band_gap_eV": 1.3, "gap_type": "direct", "least_direct_gap_eV": 1.3, "band_gap_with_spin_orbit_eV": 1.31, "sizes_of_the_largest_moments_within_atomic_spheres_μB": {"Hg": 0.36, "F": 0.17}}, "structure": {"cell": {"a": 9.823, "b": 7.016, "c": 8.52, "beta": 115.78}, "sites": [["Sr", "4e", 0, 0.4597, 0.25], ["Hg", "4a", 0, 0, 0], ["F", "4e", 0, 0.1143, 0.25], ["F", "8f", 0.002, 0.3107, 0.972], ["F", "8f", 0.2299, 0.0048, 0.616]], "relaxed_in": "r²SCAN", "starting_structure": "a calculated one from the Alexandria database"}, "ground_state": {"method": "r²SCAN", "program": "dft", "energy_above_hull_meV_per_atom": 62, "band_gap_eV": 0.33, "band_gap_with_spin_orbit_eV": 0.33, "magnetic_order": "antiferromagnetic"}, "notes_on_the_results": {"notes": ["The gap with spin–orbit coupling is HSE06's, plus the 0.01 eV that the coupling adds to the gap in r²SCAN on this structure.", "The coupling changes the ground state's gap by at most a third, and on average narrows its direct gaps by under a third of the least one, so the bands are taken not to be inverted by it.", "The remaining notes are on the crystal's structure and ground state.", "The crystal's relaxation moved far from the starting structure."]}, "run_times": {"this_property": ["HSE06 single point with band energies (28 atoms, 18 k-points, bands at 8 k-points, spin-polarised): 71 s on 32 vCPUs (Intel Xeon)."]}}